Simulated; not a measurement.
{"material": "amorphous SiO₂/largely crystalline HfO₂ with an oxide layer of 75% Tl and 25% La", "family": "dipole layers between amorphous silica and largely crystalline hafnia", "design": {"dopant": "Tl", "codopant": "La", "share": 25}, "added_cations_1e14_per_cm2": {"La": 1.81, "Tl": 5.44}, "method": "Learned potentials made this structure. NEP89 quenched the two films, and PET-MAD relaxed them, and then, with every mass set to 25 u, melted the middle of the stack at 5000 K, held it at 3200 K for 4.5 ps, cooled it to 1400 K in 9 ps and then to 100 K, and relaxed it. r²SCAN at 500 eV (PAW, Γ point, dipole correction) then relaxed it for up to 12 steps, towards 0.12 eV/Å. Atoms tagged 0 stayed where the potentials put them, and those tagged 2 moved as one body. The undoped stacks' and crystalline oxides' values were calculated beforehand in the DFT code, with the same PAW files. A threshold shift is the vacuum step of a blank, which is the same stack with a layer of HfO₂, less this stack's.", "check_against_measurements": "This method missed its check: for six elements, differences between mean shifts were 0.32 V off, where 0.25 was allowed and predicting no change gives 0.44. That supports a large change's direction, and not its size. The other quantities are unchecked. No measured shift was compared for Tl.", "limits": "There is no silicon channel, gate metal or fixed charge, and the layer was put at the interface by hand. The potentials have no explicit long-range electrostatics. PET-MAD's energies favour large dipoles more than r²SCAN's do, so it probably exaggerates differences between layers. The slab's free faces can set its gap. The melt's height is fixed by an assumed volume for each oxide, which the added thickness mostly repeats.", "note": "This is one small glass. Its step scatters from glass to glass by 0.6 to 1.2 V, depending on the layer, so only the mean of many is a prediction. A state's shares are as the DFT code divides it among the atoms, and another division would give other shares.", "zero_of_the_shifts": "The blank only adds HfO₂ to HfO₂, which should shift nothing, yet its vacuum step lies 0.26 ± 0.05 V from that of the stack with no layer, for an unknown cause. So the zero of these shifts is unsure by about that much, and those from the blank were mostly more negative than the measured ones.", "threshold_shift_of_all_cells_V": {"mean": -1.09, "standard_error": 0.087, "cells": 125, "mean_from_the_stack_with_no_layer": -0.82}, "r2SCAN": {"vacuum_step_hafnia_less_silica_eV": -0.692, "slab_gap_eV": 3.423, "highest_filled_state_shares": {"O": 0.63, "Si": 0.01, "Hf": 0.02, "Tl": 0.33, "La": 0.01}, "lowest_empty_state_shares": {"O": 0.32, "Si": 0.0, "Hf": 0.07, "Tl": 0.6, "La": 0.01}, "threshold_shift_V": -1.011, "largest_force_left_eV_per_angstrom": 0.106, "dopants": {"La": {"effective_coordination_number": 6.0, "oxygen_bond_angstrom": 2.434, "share_of_its_oxygens_on_Si": 0.08, "share_of_its_oxygens_on_Hf": 0.92}, "Tl": {"effective_coordination_number": 3.03, "oxygen_bond_angstrom": 2.546, "share_of_its_oxygens_on_Si": 0.35, "share_of_its_oxygens_on_Hf": 0.65}}, "Si_O_Si_bridges": 46, "oxygens_on_one_Si": 4, "O_O_bonds": 0}, "structure_from_the_learned_potentials": {"cell_angstrom": [10.5, 10.5, 29.0], "elements": "O O O O O Si Si Si Si O Si Si O O O O O O O O Si Si O O Si Si O O O O Si O O Si Si O O Si O O Si Si Si Si O Si O O O O O O Si Si O O O Si O O O O O Si O O O O O Si O O Hf O Hf Hf Hf Hf O O O O O O O O O O O Hf O O O O O O O O O O O O O O Hf Hf Hf O O O O O Hf Hf Hf O O O O O Hf Hf Hf Hf Hf Hf O Hf O Hf Hf O O O O O Hf Hf O O Hf O O O Tl Tl O O La O O O O La Tl Tl Tl Tl", "tags": "01101001111001001110010101100011110000111111101110000111000000000011100122111121112121122122212112121221121221212121121212212222112211112122211211111111111111", "positions_angstrom": [[1.5, 6.109, 8.515], [9.966, 2.655, 14.246], [9.232, 1.377, 12.065], [9.453, 1.032, 5.188], [0.769, 10.329, 11.755], [4.208, 8.184, 6.193], [9.647, 2.476, 5.983], [9.798, 7.792, 11.524], [1.373, 9.312, 12.897], [3.475, 9.188, 10.108], [6.769, 4.438, 9.332], [3.072, 6.487, 8.382], [7.533, 4.379, 7.884], [9.65, 3.988, 11.983], [8.498, 3.562, 5.57], [2.8, 2.696, 7.507], [2.16, 1.425, 9.773], [0.258, 3.215, 9.843], [5.19, 10.232, 11.325], [9.347, 2.106, 7.546], [7.524, 4.675, 6.298], [9.505, 4.134, 10.338], [7.769, 8.031, 7.627], [2.849, 3.792, 10.495], [6.704, 9.218, 7.657], [0.033, 6.671, 8.839], [8.967, 9.212, 11.613], [3.265, 4.152, 5.423], [8.193, 6.123, 5.914], [9.105, 8.671, 5.387], [1.634, 2.732, 10.578], [4.775, 5.047, 11.698], [9.382, 0.46, 9.672], [4.421, 3.611, 10.958], [9.963, 10.041, 5.7], [0.976, 9.902, 5.18], [5.645, 8.907, 6.472], [2.952, 1.328, 8.372], [4.61, 2.391, 11.916], [5.025, 7.633, 11.746], [9.727, 0.087, 11.214], [4.109, 8.98, 11.613], [10.166, 2.576, 12.689], [5.021, 6.337, 10.748], [9.637, 5.455, 9.425], [2.338, 2.895, 5.951], [9.8, 2.126, 18.803], [3.712, 6.556, 9.849], [6.369, 5.966, 9.868], [3.351, 7.867, 7.546], [0.69, 3.065, 5.818], [9.98, 10.101, 7.322], [4.397, 5.188, 6.061], [4.787, 10.092, 9.691], [5.93, 9.155, 9.07], [9.003, 6.544, 12.029], [5.934, 4.643, 5.858], [2.359, 10.478, 5.795], [3.961, 5.355, 7.629], [3.424, 9.337, 5.373], [2.252, 0.192, 7.427], [2.692, 1.472, 5.201], [4.458, 0.77, 8.636], [8.807, 7.499, 6.52], [10.143, 7.243, 7.383], [4.354, 6.725, 5.446], [10.421, 7.788, 9.999], [7.933, 3.725, 10.234], [5.402, 3.592, 9.603], [9.003, 0.622, 8.103], [7.481, 0.161, 7.674], [3.009, 9.163, 12.76], [4.067, 5.049, 23.391], [5.217, 3.298, 23.816], [8.495, 8.326, 19.33], [6.622, 5.516, 16.53], [5.818, 3.042, 18.005], [9.654, 5.99, 17.004], [10.466, 3.308, 23.82], [9.849, 7.992, 17.859], [1.769, 9.212, 17.783], [7.252, 1.503, 17.816], [2.774, 3.305, 23.767], [2.42, 4.807, 18.061], [5.537, 5.049, 22.002], [9.329, 10.166, 19.634], [7.005, 8.933, 18.352], [5.536, 8.551, 21.999], [10.463, 10.306, 23.815], [0.765, 3.66, 18.54], [8.021, 10.305, 23.765], [8.063, 8.555, 21.808], [5.538, 1.552, 21.997], [10.122, 0.112, 16.789], [2.772, 10.302, 23.762], [1.211, 2.461, 12.135], [4.625, 1.46, 17.574], [2.816, 1.557, 21.807], [0.654, 7.901, 12.494], [2.814, 8.556, 21.803], [7.843, 6.527, 17.972], [5.214, 10.301, 23.812], [5.211, 6.799, 23.814], [7.097, 3.17, 20.036], [5.566, 7.463, 18.677], [1.402, 10.307, 22.289], [0.533, 0.405, 18.597], [8.065, 5.053, 21.81], [10.462, 6.804, 23.816], [3.978, 6.766, 19.759], [8.02, 6.808, 23.765], [5.758, 5.182, 18.59], [6.655, 3.301, 22.29], [8.002, 1.268, 19.677], [1.405, 3.308, 22.291], [1.742, 10.219, 20.142], [7.042, 6.887, 20.195], [8.066, 1.557, 21.809], [6.498, 0.124, 20.24], [8.024, 3.305, 23.767], [3.385, 4.81, 19.795], [4.064, 8.55, 23.388], [9.315, 8.554, 23.393], [7.801, 5.025, 19.505], [6.651, 6.801, 22.291], [9.318, 5.054, 23.394], [2.77, 6.806, 23.758], [4.07, 1.551, 23.391], [1.42, 6.833, 20.187], [0.546, 8.869, 16.291], [6.653, 10.302, 22.29], [0.286, 8.556, 22.003], [1.725, 3.538, 20.256], [1.732, 1.867, 18.013], [4.467, 3.161, 19.597], [8.326, 5.793, 15.499], [9.318, 1.556, 23.394], [2.53, 8.32, 19.637], [0.288, 1.56, 22.004], [2.816, 5.051, 21.805], [1.4, 6.805, 22.287], [4.32, 9.076, 18.909], [1.091, 9.594, 14.459], [0.286, 5.055, 22.001], [5.931, 10.166, 16.463], [7.422, 5.245, 13.077], [9.767, 5.112, 19.027], [0.535, 6.925, 15.844], [4.088, 0.849, 19.76], [5.331, 7.056, 16.724], [5.462, 3.917, 16.193], [7.752, 4.02, 17.548], [0.006, 4.138, 16.678], [9.043, 2.328, 16.316], [3.205, 5.647, 15.894], [0.66, 5.547, 13.675], [6.249, 1.417, 13.06], [2.981, 2.001, 15.859]]}, "structure_after_r2SCAN": {"cell_angstrom": [10.5, 10.5, 29.0], "elements": "O O O O O Si Si Si Si O Si Si O O O O O O O O Si Si O O Si Si O O O O Si O O Si Si O O Si O O Si Si Si Si O Si O O O O O O Si Si O O O Si O O O O O Si O O O O O Si O O Hf O Hf Hf Hf Hf O O O O O O O O O O O Hf O O O O O O O O O O O O O O Hf Hf Hf O O O O O Hf Hf Hf O O O O O Hf Hf Hf Hf Hf Hf O Hf O Hf Hf O O O O O Hf Hf O O Hf O O O Tl Tl O O La O O O O La Tl Tl Tl Tl", "tags": "01101001111001001110010101100011110000111111101110000111000000000011100122111121112121122122212112121221121221212121121212212222112211112122211211111111111111", "positions_angstrom": [[1.5, 6.109, 8.515], [10.083, 2.91, 14.21], [9.347, 1.526, 12.059], [9.453, 1.032, 5.188], [0.821, 10.402, 11.681], [4.208, 8.184, 6.193], [9.647, 2.476, 5.983], [9.767, 7.912, 11.526], [1.372, 9.432, 12.89], [3.462, 9.168, 10.072], [6.823, 4.457, 9.352], [3.072, 6.487, 8.382], [7.533, 4.379, 7.884], [9.787, 4.159, 11.955], [8.498, 3.562, 5.57], [2.8, 2.696, 7.507], [2.171, 1.454, 9.77], [0.324, 3.294, 9.819], [5.153, 10.233, 11.299], [9.347, 2.106, 7.546], [7.524, 4.675, 6.298], [9.573, 4.215, 10.325], [7.769, 8.031, 7.627], [2.939, 3.821, 10.437], [6.704, 9.218, 7.657], [0.054, 6.733, 8.855], [8.976, 9.358, 11.602], [3.265, 4.152, 5.423], [8.193, 6.123, 5.914], [9.105, 8.671, 5.387], [1.701, 2.797, 10.55], [4.854, 5.052, 11.697], [9.383, 0.546, 9.669], [4.488, 3.617, 10.962], [9.963, 10.041, 5.7], [0.976, 9.902, 5.18], [5.645, 8.907, 6.472], [2.952, 1.328, 8.372], [4.644, 2.404, 11.93], [5.034, 7.642, 11.727], [9.775, 0.206, 11.206], [4.09, 8.965, 11.582], [10.276, 2.741, 12.661], [5.051, 6.341, 10.737], [9.639, 5.526, 9.405], [2.338, 2.895, 5.951], [10.605, 2.78, 18.944], [3.73, 6.547, 9.845], [6.388, 5.986, 9.837], [3.351, 7.867, 7.546], [0.69, 3.065, 5.818], [9.98, 10.101, 7.322], [4.397, 5.188, 6.061], [4.773, 10.077, 9.674], [5.929, 9.15, 9.065], [8.87, 6.699, 11.912], [5.934, 4.643, 5.858], [2.359, 10.478, 5.795], [3.961, 5.355, 7.629], [3.424, 9.337, 5.373], [2.252, 0.192, 7.427], [2.692, 1.472, 5.201], [4.458, 0.77, 8.636], [8.807, 7.499, 6.52], [10.143, 7.243, 7.383], [4.354, 6.725, 5.446], [10.478, 7.848, 10.025], [8.007, 3.776, 10.253], [5.486, 3.574, 9.624], [9.003, 0.622, 8.103], [7.481, 0.161, 7.674], [2.984, 9.113, 12.72], [4.901, 5.715, 23.466], [6.051, 3.964, 23.891], [9.195, 9.026, 19.397], [7.29, 6.125, 16.568], [6.566, 3.68, 18.122], [10.295, 6.56, 17.029], [11.301, 3.974, 23.895], [10.453, 8.601, 17.849], [2.434, 9.775, 17.852], [8.023, 2.146, 17.943], [3.609, 3.972, 23.842], [3.197, 5.466, 18.113], [6.372, 5.716, 22.077], [10.13, 10.805, 19.675], [7.729, 9.584, 18.372], [6.371, 9.217, 22.075], [11.298, 10.973, 23.89], [1.548, 4.331, 18.593], [8.856, 10.971, 23.84], [8.898, 9.221, 21.883], [6.372, 2.219, 22.072], [10.873, 0.759, 16.89], [3.607, 10.969, 23.838], [1.308, 2.558, 12.114], [5.388, 2.089, 17.69], [3.651, 2.224, 21.883], [0.548, 8.04, 12.596], [3.649, 9.223, 21.878], [8.48, 7.145, 17.991], [6.048, 10.968, 23.888], [6.046, 7.466, 23.89], [7.888, 3.834, 20.125], [6.312, 8.084, 18.707], [2.237, 10.974, 22.365], [1.347, 1.06, 18.658], [8.9, 5.72, 21.885], [11.297, 7.47, 23.891], [4.76, 7.433, 19.847], [8.855, 7.474, 23.841], [6.462, 5.815, 18.7], [7.49, 3.968, 22.365], [8.838, 1.944, 19.78], [2.24, 3.974, 22.367], [2.581, 10.892, 20.194], [7.819, 7.567, 20.256], [8.901, 2.223, 21.884], [7.36, 0.736, 20.322], [8.858, 3.971, 23.842], [4.179, 5.473, 19.854], [4.899, 9.217, 23.463], [10.15, 9.221, 23.468], [8.543, 5.693, 19.572], [7.486, 7.468, 22.366], [10.153, 5.72, 23.469], [3.605, 7.473, 23.834], [4.904, 2.217, 23.466], [2.215, 7.484, 20.256], [1.132, 9.426, 16.398], [7.488, 10.969, 22.365], [1.121, 9.223, 22.078], [2.501, 4.222, 20.312], [2.471, 2.549, 18.008], [5.23, 3.789, 19.707], [8.982, 6.331, 15.492], [10.153, 2.223, 23.47], [3.309, 8.968, 19.688], [1.123, 2.226, 22.079], [3.65, 5.718, 21.881], [2.235, 7.472, 22.362], [5.069, 9.713, 18.89], [1.194, 9.936, 14.396], [1.121, 5.722, 22.076], [6.613, 10.778, 16.558], [7.655, 5.321, 13.202], [10.489, 5.77, 19.047], [1.246, 7.456, 15.947], [4.932, 1.459, 19.885], [6.004, 7.662, 16.767], [6.118, 4.516, 16.323], [8.458, 4.676, 17.615], [0.724, 4.733, 16.71], [9.764, 2.89, 16.454], [3.805, 6.318, 15.904], [0.965, 5.751, 13.87], [6.378, 1.373, 12.932], [3.865, 2.77, 15.954]]}, "run_times": ["melt and quench of 2 cells with the learned potential PET-MAD, 64 runs (158 atoms): 2,806 to 4,915 s each on 4 vCPUs (AMD EPYC, Intel Xeon).", "r²SCAN relaxation, 125 runs (158 atoms): 82 to 870 s each on 16 vCPUs (AMD EPYC, Intel Xeon).", "HSE06 single point, 4 runs (158 atoms): 416 to 994 s each on 16 vCPUs (AMD EPYC, Intel Xeon)."]}